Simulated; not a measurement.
{"formula": "Ca3Au2Bi", "space_group": "P-3m1", "property": "Bader charges", "method": {"name": "r²SCAN, with Bader's analysis of the density", "program": "our DFT code", "known_error": "In our tests on over 100 crystals, our DFT code's and VASP's mean charges of an element differed by 0.01 e in the median, and by about 0.3 e at most, in perchlorates, where our DFT code's match a calculation with all the electrons."}, "notes": ["A Bader charge is not an oxidation state: in a salt it's usually smaller, and in an alloy it also counts how the atoms share the space.", "Our own script averages the atoms' charges, and gives any maximum of the density on a bond between two like atoms of a non-metal or metalloid to those atoms.", "Electrons between the atoms, as in an electride, count as an atom's unless the density has a maximum there.", "The values leave out spin–orbit coupling."], "values": {"mean_charges_e": {"Ca": 1.39, "Au": -1.29, "Bi": -1.61}, "mean_basin_volumes_Å3": {"Ca": 14.5, "Au": 34.5, "Bi": 45.2}}, "structure": {"cell": {"a": 5.167, "c": 13.652}, "sites": [["Ca", "2c", 0, 0, 0.2371], ["Ca", "2d", "1/3", "2/3", 0.0785], ["Ca", "2d", "1/3", "2/3", 0.579], ["Au", "1a", 0, 0, 0], ["Au", "1b", 0, 0, 0.5], ["Au", "2d", "1/3", "2/3", 0.8617], ["Bi", "2d", "1/3", "2/3", 0.3295]], "relaxed_in": "r²SCAN", "starting_structure": "a calculated one from the Alexandria database"}, "ground_state": {"method": "r²SCAN", "program": "our DFT code", "energy_above_hull_meV_per_atom": 57, "magnetic_order": "none"}, "notes_on_the_results": {"notes": ["The remaining notes are on the crystal's structure and ground state.", "Spin–orbit coupling takes the ground state's density of states at the Fermi level from 0.27 to 0.33 per eV per atom."]}, "run_times": {"this_property": ["Our DFT code, r²SCAN single point with Bader charges (12 atoms, 400 k-points): 12 s on 16 vCPUs (AMD EPYC)."]}}